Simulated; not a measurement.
{"defect": "interstitial F", "place": "7.4 Å from the electrode's outer plane at interface 1, in the amorphous HfO₂", "stack": "amorphous HfO₂ between Ru(0001) electrodes", "series": ["Interstitial F, in a stack of amorphous HfO₂ between Ru(0001) electrodes, by its depth", "Interstitials in the middle of the oxide, in a stack of amorphous HfO₂ between Ru(0001) electrodes, by the element", "Interstitial F in the middle of the oxide, for amorphous HfO₂ between electrodes, by the electrode"], "model": "The clean cell has 204 atoms and an area of 95 Å², with sides of 9.8 and 9.8 Å. It repeats the electrode and the oxide with no vacuum, so it's a shorted capacitor with two interfaces, whose outer planes of metal are 19.0 Å apart. The electrode is 5 atomic planes of hcp Ru(0001). It has r²SCAN's lattice. The oxide has its exact formula, with no further oxygen for the electrode. So thin a glass lies partly in layers along the electrodes. The learned potential PET-MAD melted the oxide and cooled it over 19 ps to its bulk's density, with springs that kept the electrode whole and the layers from mixing. r²SCAN took the lowest of 2 such stacks, tried 14 local disturbances on it (none of the last round lowered it by over 0.06 eV), and relaxed its atoms and period. It is one model, and a real interface has many structures. A barrier comes from a straight line through the oxide's inner potentials, extended towards the metal, though in a glass they can bend. ", "method": "Plane-wave PAW DFT, with waves that fade out about a cutoff of 510 eV and end at 561, a shifted 2×2×1 k-mesh and 0.2 eV of Gaussian smearing, extrapolated to none. The meta-GGA r²SCAN and the screened hybrid HSE06 each relaxed all the atoms, and the meta-GGA LAK is a single point on r²SCAN's structures. Each functional's last run had a search for lower electronic states, and a free spin unless a note says otherwise. A hybrid gives the oxide the widest gap of these, and is the least suited to the metal. The learned potential PET-MAD relaxed 28 starts at this site. r²SCAN relaxed 3 of the resulting forms, and then the lowest with its ions moved as for a higher and a lower charge. HSE06 began from r²SCAN's lowest, from any near rival of another charge, and with those moves if a level lay near the Fermi level. Before r²SCAN's lowest form was chosen, another learned potential relaxed 64 distortions of the best so far, and r²SCAN relaxed 2 of the new forms that it gave. The lattice is the clean stack's. Every formation energy includes r²SCAN's step to a 4×4×1 mesh, which is +0.00 eV. The oxide's band edges are its bulk's in the same functional, lined up by the potential at its inner atoms. A glass's lie in the tails of its bands. The cell is neutral, so any charge on the defect comes from the electrodes, whose Fermi level sets it. Every value is for this cell's 10.5 × 10¹³ defects per cm², with no correction to a lone defect. Inside the oxide that density favours smaller charges, lowers a positive defect's levels and raises a negative one's. No value has vibrations or temperature.", "known_errors": "Against 10 measured barriers for electrons, in stacks with stoichiometric interfaces, HSE06 was 1.34 eV off on average (42% of their size), mostly too low. That failed our check, as it did no better between like cases than predicting no change. Against 8 measured barriers for electrons, in stacks with oxidised interfaces, HSE06 was 0.80 eV off on average (25% of their size), mostly too low. That failed our check, as it did no better between like cases than predicting no change. A defect's shift of the barrier had the measured sign in 9 of 9 cases in HSE06, as a median over sites, though 7 of those medians were under 0.1 eV. No formation energy or size of a shift was checked. Where this model's barriers differ from a real gate's, a defect inside the oxide can take another charge there, and its energy differs by about its charge times that. In r²SCAN, doubling the cell's area (at one k-point) lowered the formation energies of charged defects inside the oxide by 0.07 to 0.21 eV in HfO₂ (four cases, averaging 3.5% of their mean size) and by 0.4 to 0.5 eV in SiO₂ (three, 23%). It moved two in amorphous Al₂O₃ by −0.1 and +0.7 eV, the second of which had rebuilt the small cell's glass, and two at an interface by up to 0.06 eV. A harder search, from other random starts, agreed within 0.02 eV in 22 of 23 sampled cases, and lowered one O vacancy in a glass by 1.4 eV (23%). Both used only PET-MAD. Further starts from another learned potential lowered 5 of 50 cases by over 0.1 eV, by a median of 0.4 eV (19%) and up to 4.8, and the method says whether this case had those. No search annealed, so a lower form can still be missed, above all in a glass.", "notes": ["In r²SCAN O143 and O141 have moved in a chain, so in effect one O has left its site, 4.7 Å from the electrode's outer plane at interface 1, in the amorphous HfO₂, for a place 4.7 Å away and 2.0 Å from the electrode's outer plane at interface 1. So the values are of the defect together with that rearrangement.", "In HSE06 and r²SCAN the bonding also changed over 5 Å from the defect (Ru62–O141, Ru64–O114, Hf103–O141 and Hf98–O141), which is particular to this model, and the bands' shifts include that dipole. Atoms there moved by up to 2.1 Å, so in another cell the energy could differ by half an eV or more.", "With a free spin HSE06 makes a false magnet of this electrode (0.26 μB on its average atom), so its values here have no spin.", "In LAK the spins of far atoms differ from the clean stack's, which adds noise to that energy.", "Only places within 3 to 4 Å of one void were tried, and in a glass a search from 1 Å away has ended half an eV apart."], "conventions": "A formation energy exchanges atoms with F₂ molecules. Edges and peaks count from the Fermi level, and the near atoms' places from the defect, with z rising through the oxide from interface 1 to 2. The barrier runs from the Fermi level to the oxide's conduction edge, and HSE06's is for its own relaxed stack. The bands' shift fades towards a far electrode because the two are shorted. A peak is one in the density of Kohn–Sham states on the oxide's atoms near the defect, between −5 and +2.8 eV, and isn't a charge transition level. An orbital of both spins that lay wholly on those atoms would count as two states. The defect's charge state counts from the clean site, and is inferred from the count of electrons, the spin and the electrode's gain of Bader electrons, where those agree. Other charge states are given if they were found within 0.7 eV in r²SCAN, or 0.35 in HSE06. The electrode's gain is a tenth to four fifths of the charge, since the oxide's polarisation offsets part of it, and its outer layer can take part.", "formation_energy_eV": {"LAK": -4.65, "r²SCAN": -4.75}, "electron_barrier_of_the_clean_interface_eV": {"HSE06": 2.27, "LAK": 1.93, "r²SCAN": 1.87}, "agreement_of_the_functionals": {"formation_energy": "the same sign in all, with a spread of 0.10 eV, or 2% of its mean size"}, "relaxed_structure": {"HSE06": {"bonds_angstrom": {"F205": {"Hf94": 2.13, "Hf138": 2.21, "Hf160": 2.46}}, "new_bonds_between_host_atoms_angstrom": {"Ru62–O141": 2.08, "Ru64–O114": 2.25, "Hf103–O141": 2.11, "Hf108–O143": 2.43, "O113–Hf186": 2.2, "O143–Hf157": 2.03}, "broken_bonds_angstrom": {"O89–Hf157": 2.92, "Hf94–O143": 3.88, "Hf98–O141": 4.04, "O141–Hf146": 3.99, "O143–Hf182": 3.8, "O143–Hf186": 4.53}, "largest_move_of_a_host_atom_angstrom": {"within 5 Å": 2.4, "beyond": 2.12}, "near_atoms_angstrom": {"F205": [0.0, 0.0, 0.0], "Hf94": [0.43, -0.28, -2.07], "Hf138": [0.83, 1.84, 0.9], "Hf160": [1.23, -1.76, 1.19], "O145": [1.2, 0.17, 2.17], "O116": [2.05, -1.32, -0.59], "O113": [1.09, 1.8, -1.43], "O171": [-0.78, -1.64, 1.96], "O199": [-1.32, 1.32, 1.93], "O89": [-1.27, 1.06, -2.12], "O133": [-2.57, -0.97, -0.54], "O204": [-0.46, -2.02, -2.19], "O170": [2.94, 1.4, 0.2], "Hf83": [-0.67, -0.03, 3.25], "O76": [-0.42, 3.35, 0.14], "Hf87": [-2.67, -2.02, 1.16], "Hf202": [-3.18, 0.76, -1.46]}}, "r²SCAN": {"bonds_angstrom": {"F205": {"Hf94": 2.12, "Hf138": 2.22, "Hf160": 2.45}}, "new_bonds_between_host_atoms_angstrom": {"Ru62–O141": 2.08, "Ru64–O114": 2.29, "Hf103–O141": 2.12, "Hf108–O143": 2.41, "O113–Hf186": 2.2, "O143–Hf157": 2.04}, "broken_bonds_angstrom": {"O89–Hf157": 2.94, "Hf94–O143": 3.89, "Hf98–O141": 4.07, "O141–Hf146": 3.99, "O143–Hf186": 4.55}, "largest_move_of_a_host_atom_angstrom": {"within 5 Å": 2.43, "beyond": 2.12}}}, "other_minima_without_the_electronic_search": {"r²SCAN": [{"eV_higher": 0.03, "bonded_to": "three Hf"}, {"eV_higher": 1.09, "bonded_to": "two Hf"}]}, "electrons": {"HSE06": {"oxide_edges_nearest_the_defect_in_the_clean_stack_eV": {"valence": -3.15, "conduction": 2.4}, "those_edges_as_the_layer_of_defects_shifts_them_eV": {"valence": -3.14, "conduction": 2.41}, "peaks_that_it_adds_in_that_gap": "none found", "bader_electrons_gained_by_the_electrode": -0.59, "bader_charges": {"F205": -0.81, "Hf94": 2.78, "Hf138": 2.8, "Hf160": 2.75}, "their_changes_from_the_clean_stack": {"Hf94": 0.04, "Hf138": 0.03, "Hf160": 0.03}, "shift_of_the_oxide's_bands_eV_by_distance_from_that_interface": {"4 Å": -0.03, "7 Å": 0.01, "11 Å": 0.03, "13 Å": 0.04, "15 Å": 0.02}}, "LAK": {"oxide_edges_nearest_the_defect_in_the_clean_stack_eV": {"valence": -2.54, "conduction": 2.04}, "those_edges_as_the_layer_of_defects_shifts_them_eV": {"valence": -2.52, "conduction": 2.06}, "peaks_that_it_adds_in_that_gap": "none found", "bader_electrons_gained_by_the_electrode": -0.61, "bader_charges": {"F205": -0.81, "Hf94": 2.78, "Hf138": 2.8, "Hf160": 2.76}, "their_changes_from_the_clean_stack": {"Hf94": 0.04, "Hf138": 0.03, "Hf160": 0.03}, "spin_on_the_near_atoms_muB": 0.0, "shift_of_the_oxide's_bands_eV_by_distance_from_that_interface": {"4 Å": -0.01, "7 Å": 0.03, "11 Å": 0.03, "13 Å": 0.03, "15 Å": 0.01}}, "r²SCAN": {"oxide_edges_nearest_the_defect_in_the_clean_stack_eV": {"valence": -2.47, "conduction": 1.98}, "those_edges_as_the_layer_of_defects_shifts_them_eV": {"valence": -2.45, "conduction": 2.0}, "peaks_that_it_adds_in_that_gap": "none found", "bader_electrons_gained_by_the_electrode": -0.59, "bader_charges": {"F205": -0.8, "Hf94": 2.73, "Hf138": 2.75, "Hf160": 2.71}, "their_changes_from_the_clean_stack": {"Hf94": 0.04, "Hf138": 0.04, "Hf160": 0.03}, "spin_on_the_near_atoms_muB": 0.0, "shift_of_the_oxide's_bands_eV_by_distance_from_that_interface": {"4 Å": -0.01, "7 Å": 0.03, "11 Å": 0.03, "13 Å": 0.03, "15 Å": 0.01}}}, "run_times": ["search of the defect's forms with the learned potential PET-MAD (205 atoms): 405 s on 16 vCPUs (AMD EPYC).", "relaxation with r²SCAN, 9 runs (204 to 205 atoms): 102 to 1,899 s each on 16 vCPUs (AMD EPYC, AMD EPYC 9755, Intel Xeon, Intel Xeon 6975P-C, Intel Xeon Platinum 8488C).", "single point with r²SCAN, 4 runs (204 to 205 atoms): 483 to 1,716 s each on 16 vCPUs (AMD EPYC, Intel Xeon, Intel Xeon 6975P-C).", "relaxations with a learned potential, and not DFT (205 atoms): 6 s on one shared H100.", "single point with HSE06, 3 runs (204 atoms): 61 to 1,235 s each on one H200.", "relaxation with HSE06 (204 atoms): 37 s on one H100.", "relaxation with HSE06, 2 runs (204 to 205 atoms): 706 to 1,084 s each on 32 vCPUs (AMD EPYC).", "single point with HSE06 (205 atoms): 2,562 s on 32 vCPUs (Intel Xeon).", "single point with LAK, 2 runs (204 to 205 atoms): 2,688 to 6,884 s each on 16 vCPUs (AMD EPYC, Intel Xeon)."]}